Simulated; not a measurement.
{"formula": "Hf5TaRu6", "space_group": "Immm", "property": "optical response and colour of a metal", "method": {"name": "r²SCAN", "program": "dft", "known_error": "In our tests on 21 metals, its reflectance near 633 nm missed the measured one by 4 percentage points in the median, but by 19 to 28 in copper, TiN and AuAl₂, and in an earlier test by 38 in VN."}, "notes": ["The spectrum is that of independent particles, without local fields or spin–orbit coupling. The free electrons' damping isn't calculated, but taken as 0.1 eV. The transitions between bands are smeared by 0.1 eV, and their lifetimes, which would smooth peaks and dips, are left out.", "A reflectance is a flat surface's at normal incidence, and the colour is that of its mirror reflection in daylight. They and ε are means over polarisations. The film is free-standing and has that mean ε, and the sunlight is AM1.5G. The sphere is far smaller than the wavelength, and a value for a range is a mean over photon energy.", "The lowest plasmon is taken as the first energy at which ε₁ rises through zero with an ε₂ under 2, or under 5 if that zero is sharp. The strongest peak of energy loss can lie far higher. Over 8 eV ε₁ often grazes zero, so the plasmon can be many eV wide, and another zero could have counted. Its energy hasn't been tested against measurement."], "values": {"unscreened_plasma_energy_of_free_electrons_eV": 4.25, "least_unscreened_plasma_energy_over_polarisations_eV": 4.12, "polarisation_of_plasmon_and_onset": "none, as they are those of the mean ε", "lowest_plasmon_eV": 13.01, "interband_onset_eV": null, "reflectance_percent": {"450 nm": 49, "550 nm": 49, "633 nm": 51, "650 nm": 51}, "permittivity_at_633_nm": {"ε1": 9.6, "ε2": 23}, "interband_ε2": {"0.5 eV": 44, "0.75 eV": 35, "1 eV": 26, "1.25 eV": 21, "1.5 eV": 19, "2 eV": 22, "3 eV": 20, "5 eV": 14}, "colour_CIELAB": {"L*": 76, "a*": 2, "b*": 1, "C*": 2}, "sunlight_absorbed_by_an_opaque_piece_percent": 47, "daylight_through_a_10_nm_film_percent": 21, "width_of_hyperbolic_range_eV": 0.0, "absorption_of_a_small_sphere_in_water_um2_per_um3": {"400 to 700 nm": 9.7, "700 to 1350 nm": 5.4}, "mean_interband_ε2_from_800_to_2500_nm": 28}, "structure": {"cell": {"a": 4.548, "b": 6.431, "c": 13.642}, "sites": [["Hf", "2a", 0, 0, 0], ["Hf", "4i", 0, 0, 0.334], ["Hf", "4j", 0.5, 0, 0.1669], ["Ta", "2d", 0.5, 0, 0.5], ["Ru", "4h", 0, 0.2456, 0.5], ["Ru", "8l", 0, 0.2523, 0.1647]], "relaxed_in": "r²SCAN", "starting_structure": "a guess, made by putting other elements into another crystal's structure, and relaxing or resizing it with learned potentials"}, "ground_state": {"method": "r²SCAN", "program": "dft", "energy_above_hull_meV_per_atom": 12, "magnetic_order": "none"}, "notes_on_the_results": {"notes": ["The free electrons' plasma energy is 4.25 eV (4.2 along a, 4.4 along b and 4.1 along c). The mean ε₁ first rises through zero at 1.10 eV, but with an ε₂ of 25 that is too damped to count as a plasmon. The lowest zero that is sharp, or has little loss, is the plasmon at 13.01 eV.", "Up to 8 eV, the mean ε₂ of the transitions between bands has a local peak of 13 at 6.5 eV. It is already over 1 at 0.3 eV, the lowest energy that is looked at, so no onset is given. A clear window, in which it stays under 1 just above the plasmon, is looked for only where the plasmon lies under 5 eV.", "The absorption of a small sphere of it in water has no strong, clear peak between 0.5 and 5 eV, but rises to 37 μm² per μm³ by 5 eV. The sphere's plasmon needs ε₁ near −3.5 and a small ε₂.", "From 4.12 eV to 4.26 eV, ε₁ is negative for one polarisation and positive for another. But to count as hyperbolic it has to be larger in size than ε₂ in both, and no such range is 0.05 eV wide. Within that stretch it comes nearest at 4.19 eV, where ε is −0.58 + 20i along a, 0.59 + 20i along b and 0.46 + 20i along c."]}, "run_times": {"this_property": ["r²SCAN single point with independent-particle optics (12 atoms, 320 k-points, 160-point k-mesh for the optics, 241 bands, k·p interpolation between the k-points): 7.2 min on 4 vCPUs (Intel Xeon)."]}}